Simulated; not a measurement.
{"step": "Ni(CH2CHCH2)2* → Ni(CH2CHCH2)(CH2CHCH)* + H*", "face": "Ni₂Al₃(10-11)", "about": "Part of a network of reactions for the thermal atomic layer deposition of Ni2Al3 on itself. The slab was cut from the crystal at rev-vdW-DF2's lattice (a = 4.023, c = 4.895 Å), and is 8.5 Å thick, with its lowest 56% of atoms held and Al outermost. In rev-vdW-DF2 it had the lowest surface energy of 27 endings of 9 low-index faces that aren't polar, each in its smallest cell, at chemical potentials midway between those of the film's equilibria with its two neighbouring solids. In rev-vdW-DF2's tests of this slab with Cl, CO and an adatom, a finer k-mesh than the energies' moved an energy of adsorption by up to 0.01 eV (0.9%), a wider cell (where the site was the same) by 0.01 eV (0.9%), and more held layers by 0.04 eV (2.9%), where the percentages are of those energies' mean size.", "method": "Plane-wave PAW DFT in our DFT code. rev-vdW-DF2 made the structures and vibrations, from starts that learned potentials proposed, and r²SCAN+rVV10, optB88-vdW and RPBE are single points on those structures. optB88-vdW is close kin to rev-vdW-DF2, so their agreement shows little, and RPBE has no dispersion, so it binds large fragments too weakly. A star marks what is adsorbed. Each fragment is alone in its cell on a clean face, where a film that grows is crowded and rough. Energies are electronic, with no zero-point energy unless they say so. The slab is Al60Ni30, with its lowest 50 atoms held, in a cell of 1.21 nm² by 25 Å, with a dipole correction. Its k-mesh is 2×2 shifted for structures and 3×3 for energies, which are extrapolated from a Gaussian smearing of 0.2 eV. Each energy had a search for lower electronic states. rev-vdW-DF2's also tested for a magnet, and the other methods have spin only where it found one. Wavenumbers are with the slab held still, so by the reduced mass the stretch of a bond to one of its atoms is too low, by up to about half where that atom is much the lighter. Reactants and products are each at their lowest found, and apart, from runs that aren't among those timed here. For a metal complex that any cycle doses, a whole silane, H2, O2, O3 and N2O, that is only among the forms in which it lands from the gas. Free molecules and solids were relaxed in rev-vdW-DF2 too, in cells and meshes of their own, and each method has one cutoff for them and the slab. Atoms count as bonded within 1.22 times the sum of their covalent radii plus 0.1 Å, and hollows of different stacking aren't told apart.", "search": "The learned potential PET-MAD began 18 scans and 40 guesses with the bonds half made, and refined the lowest, which it also tried at 24 other places. Another learned potential climbed from 32 copies of the lowest tops. DFT tried 3 of the lowest paths, and a lower one may exist. Moves between sites and conformers are taken to be faster than the step. One calculator jumped between all these structures, which is the likely cause of any warning on its trajectory's energy.", "known_errors": ["Against 15 barriers of small molecules on Ru, Rh, Ir and NiAl, derived from measurements (three are those of functionals that match molecular beams, one of them RPBE), the mean absolute error was 0.41 eV (46% of the mean size) in rev-vdW-DF2, 0.50 (55%) in r²SCAN+rVV10, 0.35 (39%) in optB88-vdW and 0.16 (18%) in RPBE. On average rev-vdW-DF2 put the 7 from the gas 0.56 eV (77%) too low, the 5 splittings on the surface 0.29 eV (31%) too low and the 3 recombinations 0.28 eV (22%) too high. In rev-vdW-DF2, 29 differences between them of over 0.2 eV (0.87 on average) were 58% off, and 86% had the right sign. So rev-vdW-DF2 missed our pass mark (0.2 eV and 25%, with differences under 50% off and 85% right in sign). RPBE met it. Trends between faces are barely tested. No measured case had a halogen, a precursor or a large ligand, or was on Mo or a silicide.", "In all 26 whole reactions that were checked against tabulated enthalpies (of metal halides, carbonyls and RuO₄), all four methods put the way from the gaseous precursor to the film too far uphill, by a mean 1.6 to 1.9 eV a molecule (47% to 57% of the mean size). Their spread doesn't show this error, and how it's shared among the steps is unknown.", "A random 162 steps were searched again on PET-MAD alone, about three times as hard and from another seed. In rev-vdW-DF2 its top was over 0.1 eV lower (about 14% of a typical barrier) in 24, and that much higher in 11. Only 10 of the lower ones were converged saddles that lead to the products, and those were at most 0.5 eV lower.", "As a test of the program alone, VASP made r²SCAN+rVV10 single points on the same structures for 1099 steps of smaller fragments without spin. Its barriers differed from our DFT code's by a mean 0.004 eV (0.6% of their mean size), and by at most 0.03."], "outcome": "The top is a saddle that was converged on DFT's forces, with a negative curvature along its mode. DFT relaxations from its two sides gave the structures before and after it. Those could stop at 0.05 eV/Å, so either may be a shelf and no true minimum.", "top_above_the_reactants_eV": {"rev-vdW-DF2": 0.81, "r²SCAN+rVV10": 0.82, "optB88-vdW": 0.82, "RPBE": 0.93, "range": "0.12 eV, 14% of their mean size (0.01 eV without RPBE)"}, "top_above_the_free_molecule_eV": {"rev-vdW-DF2": -2.53, "r²SCAN+rVV10": -2.63, "optB88-vdW": -2.66, "RPBE": -1.21, "range": "1.45 eV, 64% of their mean size (0.13 eV without RPBE)", "signs": "agree"}, "reaction_energy_eV": {"rev-vdW-DF2": -0.69, "r²SCAN+rVV10": -0.81, "optB88-vdW": -0.68, "RPBE": -0.67, "range": "0.14 eV, 20% of their mean size (0.13 eV without RPBE)", "signs": "agree"}, "rates": {"about": "By transition-state theory, at kT/h over the highest in free energy of the top and the two sides, with no tunnelling, diffusion or count of equivalent paths. Where two fragments meet, a constant is per site, and is to be multiplied by both coverages. The adsorbate's atoms vibrate harmonically on a rigid slab, with imaginary modes and those under 50 cm⁻¹ raised to that, which understates the entropy of what is loosely bound.", "°C": [200, 300, 400], "forward": {"rev-vdW-DF2_zero_point_change_to_the_top_eV": -0.18, "rev-vdW-DF2_prefactor_over_the_top_at_300_°C_per_s": "3.4e+12", "log10_rate_constant_per_s": {"rev-vdW-DF2": [5.9, 7.1, 7.9], "r²SCAN+rVV10": [5.7, 6.9, 7.8], "optB88-vdW": [5.7, 6.9, 7.8], "RPBE": [4.5, 6.0, 7.0], "range": [1.4, 1.1, 0.9], "range_without_RPBE": [0.2, 0.2, 0.1]}}, "backward": {"rev-vdW-DF2_zero_point_change_to_the_top_eV": -0.07, "rev-vdW-DF2_prefactor_over_the_top_at_300_°C_per_s": "4.8e+13", "log10_rate_constant_per_s": {"rev-vdW-DF2": [-1.6, 1.1, 3.0], "r²SCAN+rVV10": [-3.0, 0.0, 2.1], "optB88-vdW": [-1.7, 1.0, 3.0], "RPBE": [-2.8, 0.1, 2.2], "range": [1.4, 1.1, 0.9], "range_without_RPBE": [1.4, 1.1, 0.9]}}, "from_the_gas": {"about": "Of an ideal gas that is trapped at every collision, and then either leaves or takes this step, on 15 sites a nm².", "collisions_per_site_and_s_at_10_Pa": [6800.0, 6200.0, 5700.0], "log10_chance_per_collision": {"rev-vdW-DF2": [0.0, 0.0, 0.0], "r²SCAN+rVV10": [0.0, 0.0, 0.0], "optB88-vdW": [0.0, 0.0, 0.0], "RPBE": [0.0, 0.0, 0.0], "range": [0.0, 0.0, 0.0], "range_without_RPBE": [0.0, 0.0, 0.0]}}}, "in_rev-vdW-DF2": {"apart": {"Ni(CH2CHCH2)2*": "Ni to 4 Al; C to 1 Al (×2)", "Ni(CH2CHCH2)(CH2CHCH)*": "Ni to 4 Al; C to 1 Al (×4)", "H*": "H to 1 Al"}, "along_the_path": {"before": {"eV_against_the_top_on_the_structures_mesh": -0.82, "parting_C15–H16_Å": 1.1, "bonded": "Ni to 4 Al; C to 1 Al (×2)"}, "top": {"eV_against_the_top_on_the_structures_mesh": 0.0, "parting_C15–H16_Å": 1.6, "bonded": "Ni to 4 Al; C to 1 Al (×3); H to 1 Al"}, "after": {"eV_against_the_top_on_the_structures_mesh": -0.79, "parting_C15–H16_Å": 3.27, "bonded": "Ni to 4 Al; C to 1 Al (×3); H to 1 Al"}}, "at_the_top": {"bonds_to_the_slab_Å": {"Ni1–Al(s)": [2.33, 2.4, 2.42, 2.5], "C7–Al(s)": [2.09], "C10–Al(s)": [2.41], "C15–Al(s)": [2.01], "H16–Al(s)": [1.79]}, "own_bonds_Å": {"Ni1–C2": 2.22, "C2–C5": 1.39, "C5–C7": 1.45, "Ni1–C10": 2.1, "Ni1–C13": 2.13, "C10–C13": 1.45, "C13–C15": 1.42}, "bader_charge_e": -3.47, "bader_charges_e": {"Ni1": -1.28, "C2": -0.13, "C5": -0.06, "C7": -0.55, "C10": -0.37, "C13": -0.1, "C15": -0.61}, "work_function_eV": {"clean": 3.87, "with_it": 3.83}, "largest_move_of_a_slab_atom_Å": 0.43, "wavenumbers_cm-1": "1039i 61 84 109 116 135 156 163 190 196 228 291 347 355 405 425 459 537 628 662 680 694 797 821 906 910 931 946 958 976 991 1020 1132 1168 1186 1247 1248 1358 1377 1403 1412 1499 2866 2931 2951 2988 2992 3010 3021 3024 3117", "structure_Å": "Ni1 0.00 0.00 1.55; C2 0.26 -1.54 3.14; H3 1.34 -1.69 3.26; H4 -0.19 -0.80 3.80; C5 -0.52 -2.61 2.75; H6 -1.61 -2.48 2.85; C7 -0.07 -3.91 2.29; H8 -0.71 -4.71 2.70; H9 0.98 -4.11 2.55; C10 -1.29 1.36 2.49; H11 -1.79 2.24 2.05; H12 -1.97 0.87 3.19; C13 0.06 1.60 2.95; H14 0.31 1.37 3.99; C15 1.03 2.24 2.13; H16 0.63 3.75 1.80; H17 2.00 2.42 2.64; Al(s) -1.59 1.08 0.11; Al(s) 1.68 -0.86 0.05; Al(s) 1.07 1.79 0.17; Al(s) -0.92 -1.48 0.00; Al(s) -0.25 -4.33 0.25; Al(s) 0.43 4.61 0.24"}}, "run_times": ["a search for a fragment's poses with the learned potential PET-MAD (107 atoms): 2,453 s on 16 vCPUs (Intel Xeon).", "a search for a step's saddles with the learned potential PET-MAD (107 atoms): 657 s on 16 vCPUs (AMD EPYC).", "rev-vdW-DF2 search for a saddle and its ends in our DFT code, with the learned potential PET-MAD choosing the steps (107 atoms): 639 s on 16 vCPUs (AMD EPYC).", "rev-vdW-DF2 relaxation of a slab in our DFT code (90 atoms): 31 s on 16 vCPUs (AMD EPYC).", "rev-vdW-DF2 single point on a slab in our DFT code, with a search for lower electronic states, 3 runs (90 to 107 atoms): 43 to 650 s each on 16 vCPUs (AMD EPYC, Intel Xeon).", "r²SCAN+rVV10 single point on a slab in our DFT code, with a search for lower electronic states, 2 runs (90 to 107 atoms): 135 to 264 s each on 16 vCPUs (AMD EPYC, Intel Xeon).", "optB88-vdW single point on a slab in our DFT code, with a search for lower electronic states, 2 runs (90 to 107 atoms): 32 to 213 s each on 16 vCPUs (AMD EPYC, Intel Xeon).", "RPBE single point on a slab in our DFT code, with a search for lower electronic states, 2 runs (90 to 107 atoms): 30 to 42 s each on 16 vCPUs (AMD EPYC).", "searches for saddles and their ends with a learned potential, and not DFT (107 atoms): 24 s on one shared H100.", "rev-vdW-DF2 force constants of an adsorbate by finite differences in our DFT code, 3 runs (107 atoms): 350 to 580 s each on 16 vCPUs (AMD EPYC)."]}